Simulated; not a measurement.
{"formula": "Ag5ScF8", "space_group": "C2", "property": "infrared spectrum", "method": {"name": "r²SCAN, from the harmonic vibrations at Γ and the Born charges", "program": "dft", "known_error": "In our tests of r²SCAN on 200 measured infrared and Raman lines of 41 crystals, half of the frequencies were within 1.6% and nine in ten within 7%, soft ones worst, but no intensity was compared with a measurement."}, "notes": ["By symmetry, the optical modes are 19A + 20B, seen in both Raman and infrared spectra.", "Only a few kinds of bond are examined in naming a mode's motion, so it may also stretch others.", "The lines are at their harmonic, transverse frequencies. Stability away from Γ wasn't calculated. Intensities are areas, averaged over directions and for a mole of the formula as it's written. A relative one has the largest as 100. Brackets give the direction of the field that is absorbed. Only the main shares of the kinetic energy are given.", "The remaining notes are on the crystal's structure and ground state.", "r²SCAN puts Cu's and Ag's filled d levels too high, so such a compound's gap is typically 1 to 2 eV too narrow, and can close."], "caution": "Some of these results are doubtful; see the notes after them.", "values": {"infrared_active_lines": 39, "strongest_line_cm-1": 434, "its_intensity_km_per_mol": 662, "total_intensity_km_per_mol": 3508, "highest_polar_longitudinal_frequency_cm-1": 508, "lines": [{"frequency_cm-1": 13, "symmetry": "B (⊥ b)", "relative_intensity": 0, "raman_active": true, "kinetic_energy": "Ag 71%, F 26%"}, {"frequency_cm-1": 33, "symmetry": "B (⊥ b)", "relative_intensity": 0, "raman_active": true, "kinetic_energy": "Ag 85%"}, {"frequency_cm-1": 41, "symmetry": "A (∥ b)", "relative_intensity": 0, "raman_active": true, "kinetic_energy": "Ag 92%"}, {"frequency_cm-1": 48, "symmetry": "A (∥ b)", "relative_intensity": 0, "raman_active": true, "kinetic_energy": "Ag 84%"}, {"frequency_cm-1": 49, "symmetry": "B (⊥ b)", "relative_intensity": 0, "raman_active": true, "kinetic_energy": "Ag 81%"}, {"frequency_cm-1": 51, "symmetry": "A (∥ b)", "relative_intensity": 0, "raman_active": true, "kinetic_energy": "Ag 84%"}, {"frequency_cm-1": 55, "symmetry": "B (⊥ b)", "relative_intensity": 0, "raman_active": true, "kinetic_energy": "Ag 86%"}, {"frequency_cm-1": 68, "symmetry": "A (∥ b)", "relative_intensity": 0, "raman_active": true, "kinetic_energy": "Ag 91%"}, {"frequency_cm-1": 79, "symmetry": "B (⊥ b)", "relative_intensity": 1, "raman_active": true, "kinetic_energy": "Ag 63%, F 36%"}, {"frequency_cm-1": 80, "symmetry": "A (∥ b)", "relative_intensity": 0, "raman_active": true, "kinetic_energy": "Ag 90%"}, {"frequency_cm-1": 107, "symmetry": "B (⊥ b)", "relative_intensity": 8, "raman_active": true, "kinetic_energy": "F 52%, Ag 43%"}, {"frequency_cm-1": 109, "symmetry": "A (∥ b)", "relative_intensity": 4, "raman_active": true, "kinetic_energy": "F 61%, Ag 39%"}, {"frequency_cm-1": 115, "symmetry": "B (⊥ b)", "relative_intensity": 0, "raman_active": true, "kinetic_energy": "Ag 82%, F 16%"}, {"frequency_cm-1": 119, "symmetry": "B (⊥ b)", "relative_intensity": 34, "raman_active": true, "kinetic_energy": "F 58%, Ag 33%", "motion": "stretches Ag–F"}, {"frequency_cm-1": 130, "symmetry": "A (∥ b)", "relative_intensity": 0, "raman_active": true, "kinetic_energy": "Ag 51%, F 49%"}, {"frequency_cm-1": 140, "symmetry": "A (∥ b)", "relative_intensity": 0, "raman_active": true, "kinetic_energy": "F 72%, Ag 20%"}, {"frequency_cm-1": 145, "symmetry": "B (⊥ b)", "relative_intensity": 2, "raman_active": true, "kinetic_energy": "F 76%, Ag 23%", "motion": "stretches Ag–F"}, {"frequency_cm-1": 150, "symmetry": "B (⊥ b)", "relative_intensity": 7, "raman_active": true, "kinetic_energy": "F 73%, Ag 21%"}, {"frequency_cm-1": 161, "symmetry": "B (⊥ b)", "relative_intensity": 31, "raman_active": true, "kinetic_energy": "F 69%, Ag 25%", "motion": "stretches Ag–F"}, {"frequency_cm-1": 173, "symmetry": "A (∥ b)", "relative_intensity": 3, "raman_active": true, "kinetic_energy": "F 89%", "motion": "stretches Ag–F"}, {"frequency_cm-1": 185, "symmetry": "A (∥ b)", "relative_intensity": 16, "raman_active": true, "kinetic_energy": "F 57%, Ag 25%, Sc 18%", "motion": "stretches Ag–F"}, {"frequency_cm-1": 190, "symmetry": "B (⊥ b)", "relative_intensity": 8, "raman_active": true, "kinetic_energy": "F 83%", "motion": "stretches Ag–F"}, {"frequency_cm-1": 194, "symmetry": "A (∥ b)", "relative_intensity": 0, "raman_active": true, "kinetic_energy": "F 86%", "motion": "bends ScF₆ groups"}, {"frequency_cm-1": 201, "symmetry": "B (⊥ b)", "relative_intensity": 43, "raman_active": true, "kinetic_energy": "F 88%", "motion": "stretches Ag–F"}, {"frequency_cm-1": 209, "symmetry": "A (∥ b)", "relative_intensity": 16, "raman_active": true, "kinetic_energy": "F 87%", "motion": "stretches Ag–F"}, {"frequency_cm-1": 220, "symmetry": "A (∥ b)", "relative_intensity": 20, "raman_active": true, "kinetic_energy": "F 91%", "motion": "bends ScF₆ groups"}, {"frequency_cm-1": 224, "symmetry": "B (⊥ b)", "relative_intensity": 7, "raman_active": true, "kinetic_energy": "F 80%", "motion": "stretches Ag–F"}, {"frequency_cm-1": 232, "symmetry": "B (⊥ b)", "relative_intensity": 5, "raman_active": true, "kinetic_energy": "F 82%", "motion": "bends ScF₆ groups"}, {"frequency_cm-1": 257, "symmetry": "A (∥ b)", "relative_intensity": 24, "raman_active": true, "kinetic_energy": "F 87%", "motion": "stretches Ag–F"}, {"frequency_cm-1": 273, "symmetry": "A (∥ b)", "relative_intensity": 3, "raman_active": true, "kinetic_energy": "F 93%", "motion": "stretches Ag–F"}, {"frequency_cm-1": 274, "symmetry": "B (⊥ b)", "relative_intensity": 12, "raman_active": true, "kinetic_energy": "F 83%", "motion": "bends ScF₆ groups"}, {"frequency_cm-1": 299, "symmetry": "B (⊥ b)", "relative_intensity": 7, "raman_active": true, "kinetic_energy": "F 93%", "motion": "bends ScF₆ groups"}, {"frequency_cm-1": 300, "symmetry": "A (∥ b)", "relative_intensity": 3, "raman_active": true, "kinetic_energy": "F 96%", "motion": "bends ScF₆ groups"}, {"frequency_cm-1": 364, "symmetry": "A (∥ b)", "relative_intensity": 0, "raman_active": true, "kinetic_energy": "F 100%", "motion": "stretches Sc–F antisymmetrically"}, {"frequency_cm-1": 374, "symmetry": "B (⊥ b)", "relative_intensity": 13, "raman_active": true, "kinetic_energy": "F 94%", "motion": "stretches Sc–F antisymmetrically"}, {"frequency_cm-1": 417, "symmetry": "B (⊥ b)", "relative_intensity": 76, "raman_active": true, "kinetic_energy": "F 56%, Sc 43%", "motion": "stretches Sc–F antisymmetrically"}, {"frequency_cm-1": 434, "symmetry": "A (∥ b)", "relative_intensity": 100, "raman_active": true, "kinetic_energy": "F 57%, Sc 43%", "motion": "stretches Sc–F antisymmetrically"}, {"frequency_cm-1": 445, "symmetry": "B (⊥ b)", "relative_intensity": 85, "raman_active": true, "kinetic_energy": "F 57%, Sc 43%", "motion": "stretches Sc–F antisymmetrically"}, {"frequency_cm-1": 484, "symmetry": "A (∥ b)", "relative_intensity": 0, "raman_active": true, "kinetic_energy": "F 100%", "motion": "stretches Sc–F symmetrically"}]}, "structure": {"cell": {"a": 9.285, "b": 7.385, "c": 7.308, "beta": 125.32}, "sites": [["Ag", "2a", 0, 0, 0], ["Ag", "4c", 0.1649, 0.2396, 0.5366], ["Ag", "4c", 0.1527, 0.4824, 0.9844], ["Sc", "2b", 0, 0.7411, 0.5], ["F", "4c", 0.0013, 0.7457, 0.2223], ["F", "4c", 0.0999, 0.1983, 0.8356], ["F", "4c", 0.1863, 0.5468, 0.6514], ["F", "4c", 0.1976, 0.9225, 0.6272]], "relaxed_in": "r²SCAN", "starting_structure": "a calculated one from the Alexandria database"}, "ground_state": {"method": "r²SCAN", "program": "dft", "energy_above_hull_meV_per_atom": 29, "magnetic_order": "none"}, "notes_on_the_results": {"notes": ["The second strongest line, at 445 cm⁻¹, is 85% as strong as the strongest, so a small error could make them change places.", "The Born charges, as means over directions and each element's atoms, are 1.36 for Ag, 3.83 for Sc and −1.33 for F. A line's dipole needn't follow from the mean Born charges, since their principal values run from 0.97 to 1.57 for Ag and from −1.88 to −1.05 for F.", "The polar mode at 13 cm⁻¹ is so soft that a small error in the forces would move it far.", "The lowest vibration at Γ, at 13 cm⁻¹, is too near zero to tell whether the crystal would distort.", "The remaining notes are on the crystal's structure and ground state.", "Another structure of this formula, one built by analogy with a form of TlAg₅F₈, in space group I-4, lies 13 meV per atom below the crystal."]}, "run_times": {"this_property": ["r²SCAN DFPT Γ-point phonons, permittivity and Born charges with their ground state (14 atoms, 120 k-points, further k-points of its own for the field's response): 1.7 min on 16 vCPUs (AMD EPYC)."]}}